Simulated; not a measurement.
{"film": "amorphous In–Zn oxide (In:Zn = 1:1)", "defect": "two H in an oxygen vacancy", "method": "Plane-wave PAW DFT in VASP 6.6.1, with the potentials In_d, Ga_d_GW, Zn, O and H, at 450 eV, in a periodic amorphous cell of about 72 metal atoms, made self-consistent at the one k-point (¼, ¼, ¼). Each run begins with a rough one in PBEsol, which in a charged cell gives a BRMIX warning, as it starts from neutral atoms. Every run is a single point at a structure that r²SCAN relaxed in our DFT code, in a cell that a learned potential had quenched. A defect's structure is a minimum from a search about one site. It needn't be the lowest there, nor its charge the stable one. The cell has one defect for about 100 O, and a uniform background cancels any charge. Its O are matched to the perfect film's by the least movement, which also names any vacant site, and a distance from the defect is from the nearest of that site and its H. r²SCAN and LAK are meta-GGAs, and HSE06 is a screened hybrid. A quadrupole coupling, as NMR sees it, is C_Q = eQV_zz/h, where V_zz is the largest principal value in size of the electric field gradient at the nucleus, with the atoms at rest and no spin. η is that tensor's asymmetry, from 0 to 1, and near 1 the sign of C_Q means little. Q is 2.85783 for ²H, −25.58 for ¹⁷O, 772 for ¹¹⁵In, 107 for ⁷¹Ga and 122 for ⁶⁷Zn, in mb (Pyykkö, Mol. Phys. 116, 1328, 2018), the last good to 8%. The cores are frozen, so their polarisation is left out. The atoms described are any H, any hydroxyl's O, the nearest metal to any H on metal and, where electrons are trapped, the nearby metal or pair of metals whose spheres gain most s electrons in r²SCAN. Beside an H, those must also match the metals that hold the electrons in our DFT code. If that leaves no O or no metal, the most changed one is added, which is that within 4 Å whose 1s level the defect moves most, up or down. In, Ga and Zn count as bonded to O within 2.65, 2.35 and 2.5 Å, and to H within 2.45, 2.2 and 2.25, and H to O within 1.3.", "film's_making": "The film is modelled by 7 cubic, periodic and stoichiometric cells of 162 atoms, with no surface and no hydrogen of their own. A learned potential cooled each from a melt, at 10 K/ps from 1,900 to 700 K, at no pressure. 5 more of this film's cells were dropped for beginning to crystallise. r²SCAN relaxed the cells to zero pressure, though a cube keeps a shear stress of about 1 GPa, and aged them: it put a vacancy (neutral, and +2) or a proton at each O, or a hydride beside each metal atom, relaxed, undid that and relaxed again, and kept any form that was over 0.04 eV lower with no O–O or metal–metal bond. A wider search can still find lower ones. A sputtered or ALD film isn't made so, and its structure may differ.", "known_errors": "Against PySCF's r²SCAN with all electrons in 11 small molecules, the gradients at In, Ga and Zn were on average 10 to 12% too small with the usual potentials, and 2 to 4% with semicore ones, which free the next s and p shells. With either they were about 4% too small at O, and 3% too large at H. In four cells of amorphous InGaZnO₄, semicore potentials raised In's by 10%, Ga's by 9% and Zn's by 4%. No value here is corrected for that. In five defects' cells with the usual potentials, a cutoff of 600 eV or four k-points moved an element's in r²SCAN by under 1% on average. No larger cell was tried, and no second code has repeated a film.", "lab_check": "Against seven measured couplings of Zn, Ga and O in crystalline oxides and hydroxides, r²SCAN's median miss was 20%, which misses our bar of 15%, LAK's 20% and HSE06's 18%. r²SCAN's were 20 to 26% too small at three Ga, 43% at the one Zn, and up to 17% too large at three O. With semicore potentials, which we tried afterwards, its median miss was 18%. We found none at In or H, or in a film.", "series": "Quadrupole couplings: pairs of H in oxygen vacancies in amorphous In–Zn oxide (In:Zn = 1:1)", "cell": {"name": "cell 2, site 135", "atoms_with_no_defect": "In36 Zn36 O90", "side_Å": 12.77, "film's_density_g/cm³": 6.32}, "charge": "+2", "hydrogen_is": "one H on metal and a hydroxyl", "metals_about_the_vacant_site_in_the_perfect_film": "In4", "atoms_within_4_Å_of_the_defect_or_described_below,_by_their_numbers_in_this_cell,_xyz_in_Å": "the vacant site: -0.09 0.03 0.03; H 161: 0.00 0.00 0.00; H 162: 4.01 0.21 -0.86; O 130: 3.11 0.45 -1.16; In 6: 1.72 0.51 0.42; In 34: -0.57 -0.92 -1.87; O 88: 5.77 0.62 -2.21; O 109: 5.57 -0.14 0.74; In 5: -0.49 -1.56 1.69; In 4: -1.14 2.11 -0.18; O 77: -1.29 -2.13 -0.27; O 80: 1.70 -1.66 0.95; O 74: -1.69 1.27 1.61; O 149: -1.40 0.97 -2.02; Zn 38: 2.50 -0.49 -2.88; O 139: 0.96 2.43 -0.31; Zn 71: 4.47 1.97 -2.81; Zn 65: 4.45 0.61 2.08; Zn 51: 5.85 -1.23 -2.83; In 23: -5.81 0.92 -0.48; O 137: 1.24 -1.85 -2.21; O 89: 3.98 -1.39 -3.66; Zn 57: 1.84 -2.78 -0.64; O 132: 2.37 0.90 2.27; Zn 47: 1.48 2.33 -2.17; O 117: 0.24 -0.77 3.54; O 81: 1.15 0.81 -3.47; O 152: -2.54 -1.49 2.44; O 102: 3.02 3.29 -2.82; O 122: 5.02 3.87 -0.45; Zn 68: -6.31 -1.70 1.54; In 0: -3.47 -2.06 0.00", "nuclei": [{"nucleus": "²H of atom 161", "is": "an H on metal", "neighbours_(and_how_many_O_each_metal_has)": "In at 1.84 Å (4 O), In at 2.16 Å (4 O), In at 2.35 Å (5 O), In at 2.41 Å (5 O); nearest O at 2.50 and 2.56 Å", "C_Q_MHz": {"r²SCAN": 0.037, "LAK": 0.039, "HSE06": 0.038}, "η": {"r²SCAN": 0.1, "LAK": 0.1, "HSE06": 0.1}}, {"nucleus": "²H of atom 162", "is": "a hydroxyl's H", "neighbours_(and_how_many_O_each_metal_has)": "nearest O at 0.977 and 2.25 Å; its O has Zn at 2.05 Å (4 O), In at 2.11 Å (4 O)", "C_Q_MHz": {"r²SCAN": 0.264, "LAK": 0.263, "HSE06": 0.265}, "η": {"r²SCAN": 0.04, "LAK": 0.04, "HSE06": 0.04}}, {"nucleus": "¹⁷O of atom 130", "is": "a hydroxyl's O", "neighbours_(and_how_many_O_each_metal_has)": "Zn at 2.05 Å (4 O), In at 2.11 Å (4 O); H at 0.977 Å", "from_the_defect_Å": 0.98, "in_the_perfect_film": "Zn at 1.97 Å (4 O), In at 2.07 Å (5 O), Zn at 2.10 Å (5 O), Zn at 2.11 Å (5 O)", "moved_from_there_Å": 0.53, "in_the_perfect_film_in_r²SCAN": {"C_Q_MHz": -4.27, "η": 0.49}, "C_Q_MHz": {"r²SCAN": -5.76, "LAK": -5.95, "HSE06": -5.85}, "η": {"r²SCAN": 0.94, "LAK": 0.82, "HSE06": 0.97}}, {"nucleus": "¹¹⁵In of atom 6", "is": "the nearest metal to an H on metal", "neighbours": "O at 2.00, 2.11, 2.20 and 2.23 Å; H at 1.84 Å; nearest metal Zn at 3.17 Å", "from_the_defect_Å": 1.84, "in_the_perfect_film": "O at 2.01, 2.07, 2.10, 2.24 and 2.35 Å; nearest metal Zn at 2.99 Å", "moved_from_there_Å": 0.23, "in_the_perfect_film_in_r²SCAN": {"C_Q_MHz": 232, "η": 0.92}, "C_Q_MHz": {"r²SCAN": -193, "LAK": -192, "HSE06": -204}, "η": {"r²SCAN": 0.33, "LAK": 0.33, "HSE06": 0.32}}], "other_atoms_within_4_Å": {"columns": "the atom (and its neighbours), its distance from the defect in Å, C_Q in MHz in the perfect film in r²SCAN, the same here in r²SCAN, LAK and HSE06, and η here in r²SCAN", "rows": ["In 34 (4 O and 1 H, was 5 O) 2.16 182 -235 -233 -251 0.65", "O 88 (In2Zn2) 2.25 3.73 4.52 4.34 4.59 0.37", "O 109 (InZn2) 2.26 4.74 3.86 3.52 4.06 0.18", "In 5 (5 O and 1 H, was 6 O) 2.33 -187 133 132 142 0.96", "In 4 (5 O and 1 H, was 5 O) 2.35 176 162 161 171 0.57", "O 77 (In4) 2.48 -0.75 -1.86 -1.77 -1.95 0.53", "O 80 (In2Zn2) 2.56 -1.22 -2.10 -2.05 -2.21 0.45", "O 74 (In3) 2.57 4.73 -3.39 -3.09 -3.68 0.64", "O 149 (In3Zn) 2.60 2.38 2.73 2.55 2.93 0.97", "Zn 38 (4 O) 2.61 19.3 -18.8 -19.2 -19.7 0.62", "O 139 (In3Zn) 2.63 1.92 -1.24 -1.15 -1.37 0.90", "Zn 71 (4 O, was 5 O) 2.66 23.5 -26.4 -26.8 -27.7 0.50", "Zn 65 (4 O) 3.00 33.7 33.7 34.3 34.3 0.66", "Zn 51 (4 O) 3.06 -24.4 -24.2 -24.4 -25.6 0.14", "In 23 (5 O, was 4 O) 3.06 235 247 243 262 0.56", "O 137 (InZn3) 3.14 -1.10 -1.53 -1.40 -1.68 0.59", "O 89 (InZn3) 3.22 -1.97 2.15 2.04 2.23 0.81", "Zn 57 (4 O) 3.40 21.3 22.3 22.7 22.6 0.21", "O 132 (In3Zn) 3.40 -3.93 -3.51 -3.26 -3.77 0.54", "Zn 47 (4 O, was 5 O) 3.51 12.0 18.9 19.3 19.3 0.81", "O 117 (In2Zn2) 3.62 -4.07 -4.50 -4.25 -4.73 0.66", "O 81 (In2Zn2) 3.75 3.00 3.54 3.39 3.68 0.59", "O 152 (In2Zn) 3.76 3.33 -3.10 -2.99 -3.26 0.78", "O 102 (InZn3) 3.78 2.74 3.42 3.29 3.52 0.66", "O 122 (InZn2) 3.82 3.06 3.05 2.75 3.28 0.47", "Zn 68 (4 O) 3.93 21.8 21.4 21.9 22.0 0.52", "In 0 (5 O) 3.97 244 210 208 220 0.26"]}, "run_times": ["r²SCAN ground state, with core levels and field gradients, in VASP, 2 runs (162 to 163 atoms): 795 to 1,083 s each on 16 vCPUs (AMD EPYC, Intel Xeon).", "LAK ground state, with core levels and field gradients, in VASP (163 atoms): 572 s on 16 vCPUs (Intel Xeon).", "HSE06 ground state, with core levels and field gradients, in VASP (163 atoms): 4,070 s on 16 vCPUs (AMD EPYC)."]}